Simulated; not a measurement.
{"formula": "SrAg2", "space_group": "Imma", "property": "phonon-limited electrical resistivity", "method": {"name": "Harmonic phonons and their coupling to the electrons by linear response in r²SCAN, without spin–orbit coupling, and then the Boltzmann equation, whose result our own script scales to the converged plasma energy", "program": "dft", "known_error": "In our tests it gave 0.35 to 1.6 times the measured resistivities of 37 compounds, and typically 0.85 times."}, "notes": ["The mesh of phonons stands for a supercell 13 Å wide. The electrons' smearing of 0.4 eV, with which the phonons were calculated, can hide a weak charge-density wave. For the sums over the Fermi surface, the phonons and their coupling were interpolated onto a much denser mesh.", "The resistivity that is given without an axis is the inverse of the conductivity's mean over directions, the mean free path is a mean too, and the plasma energy a root mean square.", "In our tests on 20 superconductors, λ in r²SCAN was typically 1.5 times the value inferred from experiment."], "caution": "Some of these results are doubtful; see the notes after them.", "values": {"resistivity_300K_microohm_cm": 10, "resistivity_by_axis_300K_microohm_cm": {"a": 8.1, "b": 14, "c": 10}, "resistivity_rise_300K_percent_per_K": 0.34, "resistivity_77K_microohm_cm": 2.2, "resistivity_of_8nm_wire_along_best_of_three_axes_300K_microohm_cm": 23, "current_weighted_mean_free_path_300K_nm": 19, "drude_lifetime_300K_fs": 23, "electronic_thermal_conductivity_by_wiedemann_franz_300K_W_per_m_K": 72, "plasma_energy_eV": 4.6, "plasma_energy_by_axis_eV": {"a": 5.0, "b": 4.1, "c": 4.5}, "root_mean_square_fermi_speed_1e6_m_per_s": 0.77, "states_of_both_spins_at_fermi_level_per_eV_per_atom": 0.34, "electron_phonon_coupling_lambda": 0.19, "transport_electron_phonon_coupling": 0.18, "phonon_energy_below_which_half_of_the_transport_coupling_lies_meV": 8.6, "phonon_energy_below_which_half_of_the_resistivity_at_77K_lies_meV": 8.2}, "structure": {"cell": {"a": 4.829, "b": 7.703, "c": 8.231}, "sites": [["Sr", "4e", 0, 0.25, 0.0446], ["Ag", "8h", 0, 0.0554, 0.6634]], "relaxed_in": "r²SCAN", "starting_structure": "a measured one from the Crystallography Open Database"}, "ground_state": {"method": "r²SCAN", "program": "dft", "energy_above_hull_meV_per_atom": 0, "magnetic_order": "none"}, "notes_on_the_results": {"notes": ["In μΩ cm, the resistivity is 1207 times the transport coupling, λ_tr, over the square of the plasma energy in eV, times 0.99 for how fully 300 K excites the phonons, and times 0.99 for the rest: the current favours the states that scatter least, and the bands change within kT of the Fermi level. The rise with temperature and the value at 77 K are by Ziman's formula, which at 77 K lay 10 to 80% above the full Boltzmann equation in our tests.", "The wire is a square one along a, the best of three directions at right angles, whose walls scatter every electron diffusely. Wires in other directions may differ: in our two tests on cubic metals, they gave up to 7% more in NiAl, and about twice as much in ReO₃.", "The mean free path isn't scaled to the converged plasma energy, and its convergence with the mesh for the Fermi surface wasn't checked. With an eighth of the points on the mesh for the Fermi surface, the resistivity comes out 2% lower, and changes by up to 2% along single directions, and the wire's differs by 3%. The full mesh's density of states is within 3% of the converged one. The phonons' own mesh wasn't refined. At q = (0, 0.5, 0.5) and q = (0.5, 0, 0.5) in the reciprocal axes of the cell that is given, where a distortion would double the primitive cell, the phonons are merely interpolated, so an instability there could be missed.", "The remaining notes are on the crystal's structure and ground state.", "Learned potentials relaxed some other structures of this formula and put them higher, and DFT didn't calculate them, so one may still be lower."]}, "run_times": {"this_property": ["r²SCAN single point, 2 runs (6 atoms): 8 s (75 k-points) and 13 s (576 k-points) on 4 vCPUs.", "r²SCAN relaxation (6 atoms, 256 k-points, 4 steps): 17 s on 4 vCPUs (Intel Xeon).", "r²SCAN DFPT electron–phonon coupling with its ground state, Boltzmann resistivity and Eliashberg equations (6 atoms, 432 k-points, 16-point q-mesh, 8,192-point fine k- and q-mesh): 1.8 h on 60 vCPUs (Intel Xeon).", "Together these used 107 vCPU-hours."]}}